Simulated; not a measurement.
{"step": "CH3C(CH2)OH* → CH3C(CH)OH* + H*", "face": "CoSi₂(111)", "about": "Part of a network of reactions for the thermal atomic layer deposition of CoSi2 on itself. The slab was cut from the crystal at rev-vdW-DF2's lattice (a = 5.349 Å), and is 10.7 Å thick, with its lowest 50% of atoms held and Si outermost. In rev-vdW-DF2 it had the lowest surface energy of 18 endings of 9 low-index faces that aren't polar, each in its smallest cell, at chemical potentials midway between those of the film's equilibria with its two neighbouring solids. In rev-vdW-DF2's tests of this slab with Cl, CO and an adatom, a finer k-mesh than the energies' moved an energy of adsorption by up to 0.02 eV (1.6%), a wider cell (where the site was the same) by 0.01 eV (1.2%), and more held layers by 0.09 eV (7.5%), where the percentages are of those energies' mean size.", "method": "Plane-wave PAW DFT in our DFT code. rev-vdW-DF2 made the structures and vibrations, from starts that learned potentials proposed, and r²SCAN+rVV10, optB88-vdW and RPBE are single points on those structures. optB88-vdW is close kin to rev-vdW-DF2, so their agreement shows little, and RPBE has no dispersion, so it binds large fragments too weakly. A star marks what is adsorbed. Each fragment is alone in its cell on a clean face, where a film that grows is crowded and rough. Energies are electronic, with no zero-point energy unless they say so. The slab is Co36Si72, with its lowest 54 atoms held, in a cell of 1.12 nm² by 30 Å, with a dipole correction. Its k-mesh is 2×2 shifted for structures and 3×3 shifted for energies, which are extrapolated from a Gaussian smearing of 0.2 eV. Each energy had a search for lower electronic states. rev-vdW-DF2's also tested for a magnet, and the other methods have spin only where it found one. Wavenumbers are with the slab held still, so by the reduced mass the stretch of a bond to one of its atoms is too low, by up to about half where that atom is much the lighter. Reactants and products are each at their lowest found, and apart, from runs that aren't among those timed here. Free molecules and solids were relaxed in rev-vdW-DF2 too, in cells and meshes of their own, and each method has one cutoff for them and the slab. Atoms count as bonded within 1.22 times the sum of their covalent radii plus 0.1 Å, and hollows of different stacking aren't told apart.", "search": "The learned potential PET-MAD began 18 scans and 40 guesses with the bonds half made, and refined the lowest, which it also tried at 24 other places. Another learned potential climbed from 32 copies of the lowest tops. DFT tried 3 of the lowest paths, and a lower one may exist. Moves between sites and conformers are taken to be faster than the step. One calculator jumped between all these structures, which is the likely cause of any warning on its trajectory's energy.", "known_errors": ["Against 15 barriers of small molecules on Ru, Rh, Ir and NiAl, derived from measurements (three are those of functionals that match molecular beams, one of them RPBE), the mean absolute error was 0.41 eV (46% of the mean size) in rev-vdW-DF2, 0.50 (55%) in r²SCAN+rVV10, 0.35 (39%) in optB88-vdW and 0.16 (18%) in RPBE. On average rev-vdW-DF2 put the 7 from the gas 0.56 eV (77%) too low, the 5 splittings on the surface 0.29 eV (31%) too low and the 3 recombinations 0.28 eV (22%) too high. In rev-vdW-DF2, 29 differences between them of over 0.2 eV (0.87 on average) were 58% off, and 86% had the right sign. So rev-vdW-DF2 missed our pass mark (0.2 eV and 25%, with differences under 50% off and 85% right in sign). RPBE met it. Trends between faces are barely tested. No measured case had a halogen, a precursor or a large ligand, or was on Mo or a silicide.", "A random 162 steps were searched again on PET-MAD alone, about three times as hard and from another seed. In rev-vdW-DF2 its top was over 0.1 eV lower (about 14% of a typical barrier) in 24, and that much higher in 11. Only 10 of the lower ones were converged saddles that lead to the products, and those were at most 0.5 eV lower.", "As a test of the program alone, VASP made r²SCAN+rVV10 single points on the same structures for 1099 steps of smaller fragments without spin. Its barriers differed from our DFT code's by a mean 0.004 eV (0.6% of their mean size), and by at most 0.03."], "outcome": "The top is a saddle that was converged on DFT's forces, with a negative curvature along its mode. DFT relaxations from its two sides gave the structures before and after it. Those could stop at 0.05 eV/Å, so either may be a shelf and no true minimum.", "top_above_the_reactants_eV": {"rev-vdW-DF2": 0.5, "r²SCAN+rVV10": 0.4, "optB88-vdW": 0.62, "RPBE": 0.58, "range": "0.22 eV, 42% of their mean size (0.22 eV without RPBE)"}, "top_above_the_free_molecule_eV": {"rev-vdW-DF2": -0.31, "r²SCAN+rVV10": -0.58, "optB88-vdW": -0.19, "RPBE": 0.5, "range": "1.08 eV, 273% of their mean size (0.39 eV without RPBE)", "signs": "differ, but only by RPBE's"}, "reaction_energy_eV": {"rev-vdW-DF2": -0.23, "r²SCAN+rVV10": -0.42, "optB88-vdW": -0.16, "RPBE": -0.11, "range": "0.31 eV, 135% of their mean size (0.26 eV without RPBE)", "signs": "agree"}, "rates": {"about": "By transition-state theory, at kT/h over the highest in free energy of the top and the two sides, with no tunnelling, diffusion or count of equivalent paths. Where two fragments meet, a constant is per site, and is to be multiplied by both coverages. The adsorbate's atoms vibrate harmonically on a rigid slab, with imaginary modes and those under 50 cm⁻¹ raised to that, which understates the entropy of what is loosely bound.", "°C": [200, 300, 400], "forward": {"rev-vdW-DF2_zero_point_change_to_the_top_eV": -0.14, "rev-vdW-DF2_prefactor_over_the_top_at_300_°C_per_s": "2.0e+12", "log10_rate_constant_per_s": {"rev-vdW-DF2": [8.4, 9.1, 9.6], "r²SCAN+rVV10": [9.5, 10.0, 10.4], "optB88-vdW": [7.1, 8.1, 8.7], "RPBE": [7.5, 8.4, 9.0], "range": [2.4, 1.9, 1.7], "range_without_RPBE": [2.4, 1.9, 1.7]}}, "backward": {"rev-vdW-DF2_zero_point_change_to_the_top_eV": -0.05, "rev-vdW-DF2_prefactor_over_the_top_at_300_°C_per_s": "8.0e+12", "log10_rate_constant_per_s": {"rev-vdW-DF2": [5.6, 6.9, 7.8], "r²SCAN+rVV10": [4.6, 6.1, 7.1], "optB88-vdW": [5.0, 6.4, 7.5], "RPBE": [5.9, 7.2, 8.1], "range": [1.3, 1.1, 1.0], "range_without_RPBE": [1.0, 0.8, 0.7]}}, "from_the_gas": {"about": "Of an ideal gas that is trapped at every collision, and then either leaves or takes this step, on 15 sites a nm².", "collisions_per_site_and_s_at_10_Pa": [11000.0, 9600.0, 8900.0], "log10_chance_per_collision": {"rev-vdW-DF2": [-0.3, -0.8, -1.1], "r²SCAN+rVV10": [0.0, 0.0, 0.0], "optB88-vdW": [-1.4, -1.8, -2.0], "RPBE": [-8.6, -7.8, -7.1], "range": [8.6, 7.8, 7.1], "range_without_RPBE": [1.4, 1.8, 2.0]}}}, "in_rev-vdW-DF2": {"apart": {"CH3C(CH2)OH*": "C to 1 Si", "CH3C(CH)OH*": "C to 1 Co and 1 Si", "H*": "H to 1 Co and 1 Si"}, "along_the_path": {"before": {"eV_against_the_top_on_the_structures_mesh": -0.16, "parting_C1–H2_Å": 1.17, "bonded": "C to 1 Co and 1 Si; H to 1 Co"}, "top": {"eV_against_the_top_on_the_structures_mesh": 0.0, "parting_C1–H2_Å": 1.54, "bonded": "C to 1 Co and 1 Si; H to 1 Co"}, "after": {"eV_against_the_top_on_the_structures_mesh": -0.23, "parting_C1–H2_Å": 2.22, "bonded": "C to 1 Co and 1 Si; H to 1 Co and 1 Si"}}, "at_the_top": {"bonds_to_the_slab_Å": {"C1–Si(s)": [1.98], "C1–Co(s)": [2.08], "H2–Co(s)": [1.53]}, "own_bonds_Å": {"C1–C4": 1.4, "C4–C5": 1.49, "C4–O9": 1.32}, "bader_charge_e": -0.37, "bader_charges_e": {"C1": -0.62, "C4": 0.64, "C5": 0.03, "O9": -1.11}, "work_function_eV": {"clean": 5.15, "with_it": 4.25}, "d_band_centre_of_the_bonded_atoms_when_clean_eV": -1.26, "largest_move_of_a_slab_atom_Å": 0.33, "wavenumbers_cm-1": "728i 60 80 94 119 184 211 300 374 495 560 641 649 889 939 1001 1006 1121 1209 1349 1387 1396 1415 1470 1801 2943 2987 2996 3058 3066", "structure_Å": "C1 0.00 0.00 1.47; H2 -1.29 0.75 1.09; H3 0.62 0.84 1.80; C4 -0.27 -0.88 2.53; C5 0.45 -0.82 3.83; H6 1.09 -1.71 3.93; H7 -0.26 -0.84 4.66; H8 1.08 0.08 3.90; O9 -1.13 -1.89 2.48; H10 -1.62 -1.94 1.60; Co(s) -0.95 0.31 -0.35; Si(s) 1.04 -0.84 0.01"}}, "notes": ["No barrier was sought between the gas and its adsorbed state."], "run_times": ["a search for a fragment's poses with the learned potential PET-MAD (118 atoms): 856 s on 16 vCPUs (AMD EPYC).", "a search for a step's saddles with the learned potential PET-MAD (118 atoms): 2,723 s on 16 vCPUs (AMD EPYC).", "rev-vdW-DF2 search for a saddle and its ends in our DFT code, with the learned potential PET-MAD choosing the steps, 2 runs (118 atoms): 562 to 894 s each on 16 vCPUs (AMD EPYC).", "rev-vdW-DF2 relaxation of a slab in our DFT code (108 atoms): 32 s on 16 vCPUs (AMD EPYC).", "rev-vdW-DF2 single point on a slab in our DFT code, with a search for lower electronic states, 3 runs (108 to 118 atoms): 27 to 470 s each on 16 vCPUs (AMD EPYC).", "r²SCAN+rVV10 single point on a slab in our DFT code, with a search for lower electronic states, 2 runs (108 to 118 atoms): 159 to 361 s each on 16 vCPUs (AMD EPYC).", "optB88-vdW single point on a slab in our DFT code, with a search for lower electronic states, 2 runs (108 to 118 atoms): 43 to 100 s each on 16 vCPUs (AMD EPYC).", "RPBE single point on a slab in our DFT code, with a search for lower electronic states, 2 runs (108 to 118 atoms): 38 to 79 s each on 16 vCPUs (AMD EPYC).", "searches for saddles and their ends with a learned potential, and not DFT (118 atoms): 23 s on one shared H100.", "rev-vdW-DF2 force constants of an adsorbate by finite differences in our DFT code, 2 runs (118 atoms): 726 to 739 s each on 16 vCPUs (AMD EPYC)."]}